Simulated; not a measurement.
{"formula": "Mg4IrPdSi2", "space_group": "P-6m2", "property": "Mössbauer parameters", "of": {"nucleus": "193Ir"}, "method": {"name": "r²SCAN", "program": "dft", "known_error": "These runs use's own PAW data, which differ from the ground state's."}, "notes": ["Spin–orbit coupling is left out, which can move the gradients at and beside Ir. In our tests it moved some heavy elements' by next to nothing, and Bi's in Bi₂Se₃ by over half."], "structure": {"cell": {"a": 4.23, "c": 8.682}, "sites": [["Mg", "2g", 0, 0, 0.3328], ["Mg", "2h", "1/3", "2/3", 0.161], ["Ir", "1a", 0, 0, 0], ["Pd", "1d", "1/3", "2/3", 0.5], ["Si", "1e", "2/3", "1/3", 0], ["Si", "1f", "2/3", "1/3", 0.5]], "relaxed_in": "r²SCAN", "starting_structure": "a calculated one from the Open Quantum Materials Database"}, "values": {"sites": {"Ir": {"isomer_shift_mm_per_s": 0.58, "quadrupole_splitting_mm_per_s": 1.5, "Vzz_1e21_V_per_m2": 9.74, "asymmetry": 0, "Vzz_axis": "along c"}}}, "ground_state": {"method": "r²SCAN", "program": "dft", "energy_above_hull_meV_per_atom": 5, "magnetic_order": "none"}, "notes_on_the_results": {"notes": ["The parameters are for atoms at rest. Velocities are for the γ ray of 73 keV. The splitting has the sign of eQVzz, for the ground level's tabulated quadrupole moment Q of +751 mb (Stone, IAEA, INDC(NDS)-0833, 2021).", "By Löwdin's projections in the DFT code, Ir's d orbitals hold 8.47 electrons, and dxy + dx²−y² − (dxz + dyz)/2 − dz² is −0.05, with z along the axis of Vzz. These counts move charge from anions to cations, so they compare only between sites with like neighbours, and to about 0.03 electron. A positive imbalance makes Vzz more positive, but uneven p orbitals, which aren't counted, often outweigh it.", "The isomer shift is against Ir metal, from the density at the nucleus by a straight line that is fitted to the measured shifts of 7 sites. So few sites make the known error itself unsure, and five of them are complex ions, which we calculated in salts of our own choice."]}, "run_times": {"this_property": ["r²SCAN single point with electric field gradients (8 atoms, 3,610 k-points): 84 s on 4 vCPUs (Intel Xeon).", "r²SCAN single point with electric field gradients on a coarser k-mesh as a check (8 atoms, 1,800 k-points): 38 s on 4 vCPUs (Intel Xeon).", "r²SCAN single point (8 atoms, 864 k-points): 23 s on 4 vCPUs (AMD EPYC).", "Together these used 9.7 vCPU-minutes."]}}